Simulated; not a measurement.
{"formula": "HfNi2Zn", "space_group": "P6_3/mmc", "property": "plasma frequency and Fermi velocity", "method": {"name": "r²SCAN", "program": "The DFT code and BoltzTraP2 26.3.1", "known_error": "In our tests on 28 metals, its plasma frequencies missed the measured ones by 13% in the median and were mostly too high, most of all in the magnets Fe and FeSn, at 1.7 and 2.6 times the measured."}, "notes": ["BoltzTraP2 interpolated the bands from 918 irreducible k-points. The sums over the Fermi surface are at 300 K, without spin–orbit coupling. The plasma frequency is Drude's, unscreened. All electrons are taken to have one mean free path λ, which isn't calculated. Correlations that make electrons heavier are left out."], "structure": {"cell": {"a": 4.043, "c": 7.923}, "sites": [["Hf", "2c", "1/3", "2/3", 0.25], ["Ni", "4f", "1/3", "2/3", 0.5868], ["Zn", "2a", 0, 0, 0]], "relaxed_in": "r²SCAN", "starting_structure": "a calculated one from the Open Quantum Materials Database"}, "values": {"plasma_frequency_eV": 4.75, "rms_fermi_velocity_1e5_m_per_s": 4.7, "resistivity_times_mean_free_path_1e-16_ohm_m2": 10.8, "lowest_plasma_frequency_eV": 4.48, "highest_plasma_frequency_eV": 4.87, "resistivity_times_mean_free_path_along_best_axis_1e-16_ohm_m2": 10.2, "resistivity_times_mean_free_path_along_worst_axis_1e-16_ohm_m2": 12.3}, "ground_state": {"method": "r²SCAN", "program": "dft", "energy_above_hull_meV_per_atom": 0, "magnetic_order": "none"}, "notes_on_the_results": {"notes": ["The plasma frequency is 4.87 eV in the ab plane and 4.48 along c, with a root mean square of 4.75. On their own k-mesh, these sums have 0.55 states per eV and atom at the Fermi level.", "The resistivity times λ is 10.2 × 10⁻¹⁶ Ω m² in the ab plane and 12.3 along c, with a harmonic mean of 10.8."]}, "run_times": {"this_property": ["r²SCAN single point with band energies, 2 runs (8 atoms, 500 k-points): 17 s (bands at 76 k-points) and 23 s (bands at 150 k-points) on 4 vCPUs (Intel Xeon).", "r²SCAN single point with band energies, 5 runs (8 atoms, 500 k-points): from 12 s (bands at 392 k-points) to 28 s (bands at 320 k-points) on 16 vCPUs (Intel Xeon), summing to 1.7 min.", "BoltzTraP2, band interpolation and Boltzmann transport, 4 runs (8 atoms, 4 bands): from 4 s (76 irreducible k-points) to 9 s (918 irreducible k-points) on 4 vCPUs (AMD EPYC), summing to 22 s.", "Together these used 31 vCPU-minutes."]}}